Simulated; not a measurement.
{"formula": "GaAl2As3", "space_group": "Cc", "property": "refractive index and optical absorption", "method": {"name": "r²SCAN by independent particles, moved to HSE06's gap, without excitons, local fields, phonons or spin–orbit coupling", "program": "dft", "known_error": "In our tests on 54 crystals with direct gaps over 1.2 eV, it missed the refractive index measured below the gap by 3% on average, while Abbe numbers were about a quarter too high, and absorption near the edge was often only half the measured."}, "notes": ["The onsets share the error of HSE06's gap. In our tests on 150 semiconductors to which it gave 1 to 4 eV, HSE06 missed the measured gap by 0.3 eV on average, and was up to about 1 eV too narrow in ionic ones.", "The remaining notes are on the crystal's structure and ground state.", "The gap in r²SCAN is typically 20 to 30% too narrow, by our tests."], "caution": "Some of these results are doubtful; see the notes after them.", "values": {"refractive_index_at_long_wavelengths": 2.96, "electronic_permittivity": 8.79, "refractive_index_at_589_nm": 3.3, "birefringence_at_long_wavelengths": 0.004, "birefringence_at_589_nm": 0.01, "abbe_number": null, "onset_of_direct_absorption_at_1_per_μm_eV": 2.4, "onset_above_band_gap_eV": 0.32, "onset_of_direct_absorption_at_10_per_μm_eV": 3.1, "direct_absorption_at_589_nm_per_μm": 0, "efficiency_of_an_ideal_solar_cell_0.5_μm_thick_by_direct_absorption_percent": 11.9}, "structure": {"cell": {"a": 6.948, "b": 12.042, "c": 6.947, "beta": 109.41}, "sites": [["Ga", "4a", 0, 0.0831, 0], ["Al", "4a", 0.0002, 0.2499, 0.4999], ["Al", "4a", 0.4993, 0.0833, 0.4998], ["As", "4a", 0.3745, 0.4166, 0.1248], ["As", "4a", 0.3749, 0.25, 0.6251], ["As", "4a", 0.3752, 0.0834, 0.125]], "relaxed_in": "r²SCAN", "starting_structure": "a calculated one from the Alexandria database"}, "ground_state": {"method": "r²SCAN", "program": "dft", "energy_above_hull_meV_per_atom": 3, "magnetic_order": "none"}, "notes_on_the_results": {"notes": ["Every transition is moved up by 0.32 eV, which makes the least direct gap 2.35 eV, as in HSE06. The band gap in HSE06 is 2.08 eV, and without phonons nothing is absorbed between the two.", "The transition across r²SCAN's least direct gap, at Γ, is allowed: its Kane energy 2|p|²/m is 17 eV, as a mean over polarisations. That is summed over the 3 transitions within about 0.03 eV of the lowest.", "The polarisations' onsets lie close together: their spread, from where one reaches 1 per μm to where all do, is 0.01 eV.", "Up to 9 eV, the mean ε₂, smoothed, has a peak of 27 at 4.8 eV.", "The mean index rises by 0.3419 from 656 to 486 nm, for an Abbe number of 6.7, which doesn't count, since the crystal absorbs at or near those wavelengths.", "Sunlight (AM1.5G) offers 13.0 mA/cm² above the band gap of 2.08 eV, of which a film 500 nm thick on a mirror, with no reflection at its front, absorbs 7.3. With only the radiative loss of a perfect absorber with that gap, a film's efficiency would be 11.9%.", "Spin–orbit coupling, which is left out, narrows the band gap by 0.10 eV, and may move the onsets by as much."]}, "run_times": {"this_property": ["HSE06 single point with band energies (12 atoms, 36 k-points, bands at 1 k-point): 81 s on 16 vCPUs (Intel Xeon).", "r²SCAN single point with independent-particle optics, 2 runs (12 atoms, 4×4×4 k-mesh): 15 s (1 k-point for the optics, 21 empty bands) and 8.9 min (52 empty bands) on 4 vCPUs (AMD EPYC).", "Together these used 58 vCPU-minutes."]}}